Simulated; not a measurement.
{"formula": "BaPb2As2", "space_group": "R-3m", "property": "electric field gradients and quadrupole couplings", "method": {"name": "r²SCAN+rVV10", "program": "dft", "known_error": "In our tests on 74 crystals, 83 quadrupole couplings of various elements lay typically 10% from the measured ones, and within 25% four times in five, though small ones can be far off."}, "notes": ["The gradients are for atoms at rest. Vzz is the tensor's principal value of largest size. A coupling is the size of eQVzz/h, for the isotope's tabulated quadrupole moment Q (Stone, IAEA, INDC(NDS)-0833, 2021).", "Spin–orbit coupling is left out, which can move the gradients at and beside Pb. In our tests it moved some heavy elements' by next to nothing, and Bi's in Bi₂Se₃ by over half.", "We haven't compared a gradient at Pb with measurement, so the known error doesn't cover it.", "The remaining notes are on the crystal's structure and ground state.", "The ground state's two gaps alone don't show whether spin–orbit coupling has inverted the bands."], "caution": "Some of these results are doubtful; see the notes after them.", "structure": {"cell": {"a": 4.374, "c": 28.648}, "sites": [["Ba", "3a", 0, 0, 0], ["Pb", "6c", 0, 0, 0.2124], ["As", "6c", 0, 0, 0.4057]], "relaxed_in": "r²SCAN+rVV10", "starting_structure": "a calculated one, made by putting other elements into a structure from the Materials Project or the Crystallography Open Database and relaxing it with the learned potential PET-OMat"}, "values": {"sites": {"Ba": {"Vzz_1e21_V_per_m2": -1.8, "asymmetry": 0.0, "isotope": "137Ba", "quadrupole_coupling_size_MHz": 10.3, "highest_NQR_line_MHz": 5.13}, "Pb": {"Vzz_1e21_V_per_m2": -9.52, "asymmetry": 0.0}, "As": {"Vzz_1e21_V_per_m2": -6.5, "asymmetry": 0.0, "Vzz_axis": "along c", "isotope": "75As", "quadrupole_coupling_size_MHz": 48.9, "highest_NQR_line_MHz": 24.4}}}, "ground_state": {"method": "r²SCAN+rVV10", "program": "dft", "energy_above_hull_meV_per_atom": 0, "magnetic_order": "none"}, "notes_on_the_results": {"notes": ["By Löwdin's projections, As's p orbital along the axis of Vzz holds 1.32 electrons, and the two across it 1.22 each on average. These counts move charge from anions to cations, so they compare only between sites with like neighbours, and to about 0.03 electron. In our tests an imbalance of under 0.2 electron followed the gradient poorly.", "At Ba and Pb, a coarser mesh of k-points may change the gradient by up to a quarter, or by 0.04 × 10²¹ V/m² where it is small.", "The remaining notes are on the crystal's structure and ground state.", "The ground state's bands, in r²SCAN+rVV10, touch or overlap only slightly, and that functional can close a real gap."]}, "run_times": {"this_property": ["r²SCAN+rVV10 single point with electric field gradients, 2 runs (5 atoms): 12 s (1,350 k-points) and 20 s (2,700 k-points) on 16 vCPUs (Intel Xeon).", "r²SCAN+rVV10 single point (5 atoms, 722 k-points): 25 s on 4 vCPUs (Intel Xeon).", "Together these used 10 vCPU-minutes."]}}